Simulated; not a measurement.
{"formula": "Rb2Eu2SbAs", "space_group": "P4mm", "property": "refractive index and optical absorption", "method": {"name": "r²SCAN+rVV10 by independent particles, moved to HSE06's gap, without excitons, local fields, phonons or spin–orbit coupling", "program": "dft", "known_error": "In our test on PbTe, whose gap spin–orbit coupling nearly closes, this method falsely made it a solar cell of 28% efficiency."}, "notes": ["Spin–orbit coupling, which is left out, may change the gap and this spectrum.", "The onsets share the error of HSE06's gap. In our tests on three rock-salt chalcogenides of divalent europium, HSE06's gap was 1 to 1.5 eV narrower than the measured one, and we have no test on its other compounds.", "The remaining notes are on the crystal's structure and ground state.", "r²SCAN can make the volume of a compound of divalent Eu 5% too small.", "r²SCAN puts europium's filled 4f states too high, so the real gap may be much wider than r²SCAN's.", "The ground state's two gaps alone don't show whether spin–orbit coupling has inverted the bands.", "With spin–orbit coupling a gap in r²SCAN+rVV10 is usually too narrow, unless the bands are inverted, so it needn't be nearer the real one than the gap without.", "r²SCAN+rVV10 can choose the wrong magnetic order, or give one to a crystal that really has none."], "caution": "Some of these results are doubtful; see the notes after them.", "structure": {"cell": {"a": 5.35, "c": 8.335}, "sites": [["Rb", "1a", 0, 0, 0], ["Rb", "1b", 0.5, 0.5, 0.2533], ["Eu", "2c", 0.5, 0, 0.6445], ["Sb", "1a", 0, 0, 0.4259], ["As", "1b", 0.5, 0.5, 0.8231]], "relaxed_in": "r²SCAN+rVV10", "starting_structure": "a calculated one from the Open Quantum Materials Database"}, "values": {"refractive_index_at_long_wavelengths": 2.51, "electronic_permittivity": 6.3, "refractive_index_at_589_nm": 2.19, "refractive_index_at_589_nm_by_polarisation": {"across c": 2.1, "along c": 2.35}, "birefringence_at_long_wavelengths": 0.178, "birefringence_at_589_nm": 0.251, "abbe_number": null, "onset_of_direct_absorption_at_1_per_μm_eV": 1.53, "onset_above_band_gap_eV": 0.08, "onset_of_direct_absorption_at_10_per_μm_eV": 1.62, "direct_absorption_at_589_nm_per_μm": 9.9, "efficiency_of_an_ideal_solar_cell_0.5_μm_thick_by_direct_absorption_percent": 29.9}, "ground_state": {"method": "r²SCAN+rVV10", "program": "dft", "energy_above_hull_meV_per_atom": 76, "magnetic_order": "ferromagnetic"}, "notes_on_the_results": {"notes": ["Spin–orbit coupling takes much of r²SCAN+rVV10's gap, so this spectrum, which lacks it, may be far from the real one.", "Every transition is moved up by 1.21 eV, which makes the least direct gap 1.49 eV, as in HSE06. The band gap in HSE06 is 1.45 eV, and without a phonon or the flip of a spin nothing is absorbed between the two.", "The transition across r²SCAN+rVV10's least direct gap, at M, is forbidden or nearly so: its Kane energy 2|p|²/m is under 0.01 eV. The first transition at that point whose mean Kane energy is 1 eV or more lies 1.46 eV higher.", "The polarisations' onsets lie close together: their spread, from where one reaches 1 per μm to where all do, is 0.02 eV.", "Up to 8 eV, the mean ε₂, smoothed by 0.1 eV, has peaks of 5.0 at 1.8 eV and 9.8 at 4.8 eV.", "Light of 589 nm lies above the direct gap, so the index there is the real part of a complex one, which we haven't tested and which can change fast with the wavelength. The mean index doesn't rise from 656 nm to 486, where it is 2.51 and 2.38, so it has no Abbe number.", "Sunlight (AM1.5G) offers 30.7 mA/cm² above the band gap of 1.45 eV, of which a film 500 nm thick on a mirror, with no reflection at its front, absorbs 28.1. With only the radiative loss of a perfect absorber with that gap, a film's efficiency would be 29.9%. That is as uncertain as the absorption near the edge.", "The shift exceeds the gap that it corrects, so the strength of the absorption near the edge is uncertain. Where that absorption is strong, the index is uncertain too, even at long wavelengths. In a magnet one shift for all transitions is crude, and those within an ion's own shell, which colour many such crystals, are missing. If p, d or f levels of Sb form a band edge, spin–orbit coupling mixes them, which can brighten a weak or forbidden transition, though not one that parity forbids. r²SCAN+rVV10 misplaces the f levels of Eu, so the transitions from or to them are unreliable."]}, "run_times": {"this_property": ["HSE06 single point with band energies (6 atoms, 32 k-points, bands at 2 k-points, spin-polarised): 47 s on 16 vCPUs (Intel Xeon).", "r²SCAN+rVV10 single point with independent-particle optics (6 atoms, 256 k-points, 113 bands, k·p interpolation between the k-points, spin-polarised): 3.9 min on 4 vCPUs (Intel Xeon).", "r²SCAN+rVV10 single point with independent-particle optics (6 atoms, 256 k-points, 1 k-point for the optics, 33 empty bands, spin-polarised): 3.5 min on 4 vCPUs (Intel Xeon).", "Together these used 42 vCPU-minutes."]}}